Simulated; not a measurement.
{"material": "Tl on 3C-SiC(001)", "family": "contacts to silicon carbide", "design": {"semiconductor": "3C-SiC", "face": "(001)", "contact": "Tl"}, "name": "Tl on 3C-SiC(001)", "semiconductor": "3C-SiC", "semiconductor_face": "(001)", "contact": "Tl", "contact_structure": "hcp", "contact_space_group": "P6_3/mmc", "spin": "none, so any magnetic order is left out", "terminating_element": null, "segregated_element": null, "method": "Periodic cells of alternating semiconductor and contact, each with two interfaces and its own orientation of the contact, which takes the strain. The learned potential PET-MAD chose each cell's endings and arrangement. Our DFT code then relaxed all but the semiconductor's middle in r²SCAN (PAW, 480 eV). A barrier joins r²SCAN's Fermi level to the bulk's HSE06 band edges through the electrostatic potential in that middle, with spin–orbit coupling in the valence edge. It and the interface energy are means of the cell's two interfaces. The interface energy is against the bulk semiconductor and the strained contact, whose strain energy is the learned potential's, at the chemical potentials given, which are in the middle of any range that is left free, and against the pure element for any added atoms. That with no reservoir has each cell at the potentials that favour it least, of those that the two crystals allow. A relaxation has settled once its forces are under 0.12 eV/Å and the next step promises under 0.03 eV, or once they are under 0.35 eV/Å and two steps have gained under 0.03 eV.", "check_against_measurements": {"summary": "This method failed its comparison with measurements on such contacts. Against 8 published barriers of cleanly laid or reacted contacts on bare 6H-SiC, it was 0.39 eV off (root mean square), and 0.18 eV too high on average. Seven more, on oxygen-covered 3C-SiC, were 0.71 eV too low. Over all 15, the difference between two contacts was 0.51 eV off, which is worse than the 0.41 eV of predicting none, and had the right sign in only 12 of 23 pairs that differ by 0.2 eV or more. Most compounds, and interface energies, are unchecked. The calculated gaps are 0.11 to 0.14 eV under the measured ones in Hara's thesis (Kyoto University). So these values are this method's, and aren't known to be a real contact's.", "properties": {}}, "notes": ["every interface is clean and at 0 K; the search lets the outer 3 to 4 Å of each crystal mix, which for a reactive metal can take up most or all of the contact, as that may be only 11 Å thick", "the search is short and can miss the lowest arrangement, and the barriers have no image lowering or band bending", "the k-mesh is shifted to leave out the zone's centre, so states at a band's very edge aren't sampled; a negative barrier means that the Fermi level lies in the band, and its size is rough", "VASP supplied the band edges' small steps from the k-mesh to the true extrema, and the spin–orbit shift"], "electron_barrier_eV": 0.6, "hole_barrier_eV": 1.62, "hse06_band_gap_eV": 2.22, "interface_energy_J_per_m2": 2.12, "interface_energy_with_no_reservoir_J_per_m2": 2.42, "values_are": "means over the cells", "cells_without_a_result": 0, "barrier_standard_error_eV": 0.16, "barrier_standard_error_is": "from the 0.27 eV by which such a contact's cells usually scatter", "chemical_potentials_against_the_elements_eV": {"Si": -0.36, "C": -0.36, "Tl": 0.0}, "cells": [{"contact_face": "(0001)", "contact_strains_percent": [4.5, 0.6], "area_angstrom2": 56.9, "formula": "C60Si66Tl31", "electron_barrier_eV": 0.68, "hole_barrier_eV": 1.54, "interface_energy_J_per_m2": 2.07, "rough_electron_barriers_at_the_semiconductors_upper_and_lower_faces_from_the_field_in_its_middle_eV": [0.76, 0.61], "k_mesh": [6, 4, 1], "largest_force_eV_per_angstrom": 0.071, "relaxation_settled": true, "thickest_mixed_layer_angstrom": 0.0, "contact_atoms": 31, "contact_atoms_over_3.6_angstrom_from_the_semiconductors": 20, "structure_from_the_learned_potential": {"lattice_angstrom": [[-6.157, 0.0, 0.0], [-3.079, -9.236, 0.0], [-0.767, -3.94, 40.841]], "species": ["Tl", "Tl", "Tl", "Tl", "Tl", "Tl", "Tl", "Tl", "Tl", "Tl", "Si", "Si", "Si", "Si", "Si", "Si", "C", "C", "C", "C", "C", "C", "Si", "Si", "Si", "Si", "Si", "Si", "C", "C", "C", "C", "C", "C", "Si", "Si", "Si", "Si", "Si", "Si", "C", "C", "C", "C", "C", "C", "Si", "Si", "Si", "Si", "Si", "Si", "C", "C", "C", "C", "C", "C", "Si", "Si", "Si", "Si", "Si", "Si", "C", "C", "C", "C", "C", "C", "Si", "Si", "Si", "Si", "Si", "Si", "C", "C", "C", "C", "C", "C", "Si", "Si", "Si", "Si", "Si", "Si", "C", "C", "C", "C", "C", "C", "Si", "Si", "Si", "Si", "Si", "Si", "C", "C", "C", "C", "C", "C", "Si", "Si", "Si", "Si", "Si", "Si", "C", "C", "C", "C", "C", "C", "Si", "Si", "Si", "Si", "Si", "Si", "C", "C", "C", "C", "C", "C", "Si", "Si", "Si", "Si", "Si", "Si", "Tl", "Tl", "Tl", "Tl", "Tl", "Tl", "Tl", "Tl", "Tl", "Tl", "Tl", "Tl", "Tl", "Tl", "Tl", "Tl", "Tl", "Tl", "Tl", "Tl", "Tl"], "cartesian_positions_angstrom": [[-2.989, -7.648, -15.805], [-5.998, -2.365, -15.564], [-2.917, -3.762, -15.376], [-6.08, -5.938, -15.346], [-2.984, -0.205, -15.344], [-3.08, -5.897, -12.902], [-6.161, -0.366, -12.951], [-3.085, -1.99, -12.542], [-6.162, -4.16, -12.57], [-6.172, -7.712, -12.497], [-4.312, -7.693, -10.316], [-8.011, -7.691, -10.314], [-4.924, -1.544, -10.309], [-1.237, -1.546, -10.308], [-4.317, -4.603, -10.308], [-1.843, -4.604, -10.309], [-4.611, -9.234, -9.262], [-4.611, -6.152, -9.262], [-7.705, -6.15, -9.262], [-4.626, 0.004, -9.263], [-1.539, -3.074, -9.243], [-4.619, -3.073, -9.245], [-6.157, -9.228, -8.206], [-6.157, -6.157, -8.205], [-3.079, -3.049, -8.164], [-6.157, -3.101, -8.164], [0.0, -0.001, -8.145], [-3.079, -6.147, -8.144], [-6.158, -7.694, -7.106], [-6.157, -4.633, -7.086], [-3.078, -1.517, -7.086], [-6.157, -1.55, -7.079], [-3.078, -4.599, -7.079], [-3.079, -7.693, -7.07], [-7.69, -7.694, -5.991], [-4.625, -7.694, -5.991], [-4.619, -4.618, -5.988], [-4.616, -1.536, -5.988], [-7.694, -4.617, -5.988], [-1.541, -1.536, -5.988], [-1.54, -3.077, -4.902], [-1.541, 0.002, -4.902], [-4.618, -3.077, -4.902], [-4.617, 0.002, -4.902], [-7.696, -6.156, -4.902], [-4.62, -6.156, -4.901], [-6.157, -6.157, -3.81], [-6.157, -3.079, -3.81], [-3.079, -6.157, -3.81], [-3.079, -3.079, -3.81], [-3.079, 0.0, -3.81], [0.0, 0.0, -3.81], [-6.157, -4.618, -2.721], [-6.157, -1.539, -2.721], [-3.079, -4.618, -2.721], [-3.079, -1.539, -2.721], [-6.157, -7.696, -2.721], [-3.079, -7.696, -2.721], [-4.618, -7.696, -1.633], [-4.618, -4.618, -1.633], [-7.696, -7.696, -1.633], [-1.539, -4.618, -1.633], [-1.539, -1.539, -1.633], [-4.618, -1.539, -1.633], [-4.618, -6.157, -0.544], [-4.618, -3.079, -0.544], [-7.696, -6.157, -0.544], [-1.539, -3.079, -0.544], [-1.539, 0.0, -0.544], [-4.618, 0.0, -0.544], [-3.079, -9.236, 0.544], [-3.079, -6.157, 0.544], [-6.157, -9.236, 0.544], [-6.157, -6.157, 0.544], [-6.157, -3.079, 0.544], [-3.079, -3.079, 0.544], [-3.079, -7.696, 1.633], [-3.079, -4.618, 1.633], [-6.157, -7.696, 1.633], [-6.157, -4.618, 1.633], [-6.157, -1.539, 1.633], [-3.079, -1.539, 1.633], [-4.618, -1.539, 2.721], [-7.696, -7.696, 2.721], [-1.539, -1.539, 2.721], [-4.618, -7.696, 2.721], [-4.618, -4.618, 2.721], [-1.539, -4.618, 2.721], [-7.696, -9.236, 3.81], [-7.696, -6.157, 3.81], [-4.618, -9.236, 3.81], [-4.618, -6.157, 3.81], [-4.618, -3.079, 3.81], [-1.539, -3.079, 3.81], [-3.079, -3.08, 4.898], [-6.156, -9.238, 4.898], [-6.156, -3.079, 4.898], [-3.079, -9.237, 4.898], [-3.077, -6.159, 4.898], [-6.158, -6.159, 4.898], [-6.157, -4.619, 5.99], [-3.078, -7.698, 5.991], [-6.158, -7.699, 5.99], [-6.156, -1.541, 5.991], [-3.079, -1.542, 5.991], [-3.079, -4.62, 5.991], [-4.618, -7.696, 7.078], [-1.539, -4.617, 7.078], [-4.617, -1.539, 7.079], [-1.539, -1.547, 7.078], [-4.618, -4.626, 7.078], [-7.696, -7.704, 7.079], [-4.618, -3.083, 8.16], [-7.695, -6.16, 8.16], [-4.618, -9.239, 8.16], [-4.619, -6.162, 8.186], [-4.616, -0.004, 8.186], [-1.538, -3.082, 8.186], [-3.057, -6.163, 9.259], [-0.021, -0.007, 9.261], [-3.099, -3.082, 9.26], [-6.179, -6.162, 9.264], [-6.134, -3.085, 9.264], [-3.055, -0.005, 9.264], [-3.08, -7.703, 10.346], [-3.08, -4.622, 10.344], [-6.154, -1.546, 10.351], [-3.074, -1.543, 10.351], [-6.158, -4.624, 10.356], [-6.159, -7.7, 10.355], [-4.616, -4.947, 11.399], [-7.701, -8.026, 11.399], [-1.534, -1.867, 11.402], [-4.618, -7.386, 11.405], [-1.545, -4.307, 11.404], [-4.613, -1.232, 11.407], [-4.508, -9.245, 13.511], [-4.496, -3.081, 13.509], [-7.972, -6.161, 13.495], [-1.35, -3.121, 14.496], [-7.526, -9.192, 14.486], [-4.984, -6.153, 14.496], [-0.545, -0.562, 16.858], [-2.792, -6.172, 16.812], [-3.644, -2.56, 16.818], [-6.284, -4.362, 17.467], [-6.239, -7.924, 17.388], [-3.469, -4.378, 19.731], [-6.641, -2.321, 19.934], [-3.572, -0.744, 19.824], [-3.484, -7.946, 19.75], [-6.6, -6.224, 20.165], [-5.766, -4.271, 22.594], [-2.812, -2.517, 22.528], [-5.72, -0.446, 22.569], [-5.697, -8.198, 22.65], [-2.793, -6.09, 22.627]]}, "structure_relaxed_in_r2scan": {"lattice_angstrom": [[-6.157, 0.0, 0.0], [-3.079, -9.236, 0.0], [-0.981, -3.893, 40.481]], "species": ["Tl", "Tl", "Tl", "Tl", "Tl", "Tl", "Tl", "Tl", "Tl", "Tl", "Si", "Si", "Si", "Si", "Si", "Si", "C", "C", "C", "C", "C", "C", "Si", "Si", "Si", "Si", "Si", "Si", "C", "C", "C", "C", "C", "C", "Si", "Si", "Si", "Si", "Si", "Si", "C", "C", "C", "C", "C", "C", "Si", "Si", "Si", "Si", "Si", "Si", "C", "C", "C", "C", "C", "C", "Si", "Si", "Si", "Si", "Si", "Si", "C", "C", "C", "C", "C", "C", "Si", "Si", "Si", "Si", "Si", "Si", "C", "C", "C", "C", "C", "C", "Si", "Si", "Si", "Si", "Si", "Si", "C", "C", "C", "C", "C", "C", "Si", "Si", "Si", "Si", "Si", "Si", "C", "C", "C", "C", "C", "C", "Si", "Si", "Si", "Si", "Si", "Si", "C", "C", "C", "C", "C", "C", "Si", "Si", "Si", "Si", "Si", "Si", "C", "C", "C", "C", "C", "C", "Si", "Si", "Si", "Si", "Si", "Si", "Tl", "Tl", "Tl", "Tl", "Tl", "Tl", "Tl", "Tl", "Tl", "Tl", "Tl", "Tl", "Tl", "Tl", "Tl", "Tl", "Tl", "Tl", "Tl", "Tl", "Tl"], "cartesian_positions_angstrom": [[-2.993, -7.648, -15.734], [-5.841, -2.333, -15.649], [-2.736, -3.83, -15.131], [-5.994, -5.878, -15.172], [-2.96, -0.179, -15.216], [-3.079, -6.04, -12.821], [-6.141, -0.483, -12.98], [-3.099, -1.908, -12.459], [-6.143, -4.191, -12.484], [-6.178, -7.736, -12.442], [-4.339, -7.7, -10.345], [-7.991, -7.69, -10.342], [-4.904, -1.551, -10.33], [-1.264, -1.559, -10.327], [-4.329, -4.6, -10.333], [-1.827, -4.594, -10.332], [-4.614, -9.239, -9.278], [-4.611, -6.155, -9.284], [-7.71, -6.15, -9.28], [-4.637, 0.001, -9.278], [-1.542, -3.078, -9.241], [-4.624, -3.077, -9.248], [-6.163, -9.228, -8.212], [-6.16, -6.16, -8.215], [-3.083, -3.043, -8.164], [-6.16, -3.114, -8.162], [-0.005, -0.007, -8.15], [-3.082, -6.146, -8.155], [-6.16, -7.695, -7.108], [-6.16, -4.641, -7.082], [-3.082, -1.515, -7.083], [-6.159, -1.554, -7.078], [-3.082, -4.602, -7.08], [-3.082, -7.694, -7.075], [-7.69, -7.695, -5.996], [-4.628, -7.695, -5.995], [-4.622, -4.62, -5.99], [-4.618, -1.536, -5.989], [-7.697, -4.62, -5.99], [-1.543, -1.536, -5.99], [-1.54, -3.078, -4.903], [-1.541, 0.002, -4.902], [-4.619, -3.078, -4.902], [-4.618, 0.003, -4.902], [-7.697, -6.158, -4.902], [-4.62, -6.158, -4.902], [-6.157, -6.157, -3.81], [-6.157, -3.079, -3.81], [-3.079, -6.157, -3.81], [-3.079, -3.079, -3.81], [-3.079, 0.0, -3.81], [0.0, 0.0, -3.81], [-6.157, -4.618, -2.721], [-6.157, -1.539, -2.721], [-3.079, -4.618, -2.721], [-3.079, -1.539, -2.721], [-6.157, -7.696, -2.721], [-3.079, -7.696, -2.721], [-4.618, -7.696, -1.633], [-4.618, -4.618, -1.633], [-7.696, -7.696, -1.633], [-1.539, -4.618, -1.633], [-1.539, -1.539, -1.633], [-4.618, -1.539, -1.633], [-4.618, -6.157, -0.544], [-4.618, -3.079, -0.544], [-7.696, -6.157, -0.544], [-1.539, -3.079, -0.544], [-1.539, 0.0, -0.544], [-4.618, 0.0, -0.544], [-3.079, -9.236, 0.544], [-3.079, -6.157, 0.544], [-6.157, -9.236, 0.544], [-6.157, -6.157, 0.544], [-6.157, -3.079, 0.544], [-3.079, -3.079, 0.544], [-3.079, -7.696, 1.633], [-3.079, -4.618, 1.633], [-6.157, -7.696, 1.633], [-6.157, -4.618, 1.633], [-6.157, -1.539, 1.633], [-3.079, -1.539, 1.633], [-4.618, -1.539, 2.721], [-7.696, -7.696, 2.721], [-1.539, -1.539, 2.721], [-4.618, -7.696, 2.721], [-4.618, -4.618, 2.721], [-1.539, -4.618, 2.721], [-7.696, -9.236, 3.81], [-7.696, -6.157, 3.81], [-4.618, -9.236, 3.81], [-4.618, -6.157, 3.81], [-4.618, -3.079, 3.81], [-1.539, -3.079, 3.81], [-3.08, -3.08, 4.903], [-6.156, -9.237, 4.902], [-6.156, -3.078, 4.902], [-3.08, -9.235, 4.903], [-3.077, -6.158, 4.902], [-6.158, -6.158, 4.902], [-6.157, -4.617, 5.992], [-3.078, -7.696, 5.995], [-6.156, -7.698, 5.991], [-6.157, -1.539, 5.993], [-3.079, -1.541, 5.993], [-3.078, -4.619, 5.995], [-4.62, -7.691, 7.086], [-1.537, -4.613, 7.086], [-4.618, -1.534, 7.086], [-1.539, -1.546, 7.085], [-4.619, -4.625, 7.086], [-7.694, -7.703, 7.085], [-4.62, -3.08, 8.16], [-7.689, -6.159, 8.161], [-4.62, -9.236, 8.158], [-4.622, -6.158, 8.195], [-4.615, -0.0, 8.194], [-1.537, -3.08, 8.194], [-3.05, -6.159, 9.26], [-0.028, -0.003, 9.265], [-3.105, -3.078, 9.266], [-6.182, -6.158, 9.286], [-6.13, -3.082, 9.277], [-3.051, 0.001, 9.277], [-3.077, -7.699, 10.334], [-3.076, -4.62, 10.336], [-6.161, -1.542, 10.354], [-3.079, -1.539, 10.354], [-6.153, -4.618, 10.38], [-6.153, -7.698, 10.378], [-4.592, -4.935, 11.414], [-7.715, -8.01, 11.41], [-1.542, -1.851, 11.411], [-4.594, -7.388, 11.416], [-1.558, -4.304, 11.412], [-4.622, -1.228, 11.406], [-4.487, -9.24, 13.478], [-4.468, -3.073, 13.465], [-7.908, -6.151, 13.479], [-1.235, -3.144, 14.611], [-7.438, -9.167, 14.558], [-5.019, -6.125, 14.636], [-0.348, -0.586, 16.854], [-2.722, -6.197, 16.798], [-3.5, -2.513, 16.835], [-6.112, -4.484, 17.626], [-6.139, -7.934, 17.406], [-3.505, -4.429, 19.666], [-6.87, -2.291, 19.823], [-3.791, -0.656, 19.783], [-3.597, -7.938, 19.684], [-6.744, -6.32, 20.331], [-5.741, -4.139, 22.366], [-2.859, -2.471, 22.321], [-5.62, -0.481, 22.539], [-5.547, -8.276, 22.588], [-2.952, -6.019, 22.569]]}}, {"contact_face": "(0001)", "contact_strains_percent": [0.6, -0.4], "area_angstrom2": 75.8, "formula": "C72Si80Tl42", "electron_barrier_eV": 0.61, "hole_barrier_eV": 1.61, "interface_energy_J_per_m2": 2.16, "rough_electron_barriers_at_the_semiconductors_upper_and_lower_faces_from_the_field_in_its_middle_eV": [0.55, 0.68], "k_mesh": [4, 2, 1], "largest_force_eV_per_angstrom": 0.081, "relaxation_settled": true, "thickest_mixed_layer_angstrom": 0.0, "contact_atoms": 42, "contact_atoms_over_3.6_angstrom_from_the_semiconductors": 28, "structure_from_the_learned_potential": {"lattice_angstrom": [[-6.157, 0.0, 0.0], [-3.079, -12.314, 0.0], [2.726, -1.032, 38.795]], "species": ["Tl", "Tl", "Tl", "Tl", "Tl", "Tl", "Tl", "Tl", "Tl", "Tl", "Tl", "Tl", "Tl", "Tl", "Si", "Si", "Si", "Si", "Si", "Si", "Si", "Si", "C", "C", "C", "C", "C", "C", "C", "C", "Si", "Si", "Si", "Si", "Si", "Si", "Si", "Si", "C", "C", "C", "C", "C", "C", "C", "C", "Si", "Si", "Si", "Si", "Si", "Si", "Si", "Si", "C", "C", "C", "C", "C", "C", "C", "C", "Si", "Si", "Si", "Si", "Si", "Si", "Si", "Si", "C", "C", "C", "C", "C", "C", "C", "C", "Si", "Si", "Si", "Si", "Si", "Si", "Si", "Si", "C", "C", "C", "C", "C", "C", "C", "C", "Si", "Si", "Si", "Si", "Si", "Si", "Si", "Si", "C", "C", "C", "C", "C", "C", "C", "C", "Si", "Si", "Si", "Si", "Si", "Si", "Si", "Si", "C", "C", "C", "C", "C", "C", "C", "C", "Si", "Si", "Si", "Si", "Si", "Si", "Si", "Si", "C", "C", "C", "C", "C", "C", "C", "C", "Si", "Si", "Si", "Si", "Si", "Si", "Si", "Si", "C", "C", "C", "C", "C", "C", "C", "C", "Si", "Si", "Si", "Si", "Si", "Si", "Si", "Si", "Tl", "Tl", "Tl", "Tl", "Tl", "Tl", "Tl", "Tl", "Tl", "Tl", "Tl", "Tl", "Tl", "Tl", "Tl", "Tl", "Tl", "Tl", "Tl", "Tl", "Tl", "Tl", "Tl", "Tl", "Tl", "Tl", "Tl", "Tl"], "cartesian_positions_angstrom": [[-3.011, -10.992, -15.943], [-2.983, -7.435, -15.983], [-6.053, -2.396, -15.624], [-2.979, -3.708, -15.574], [-6.078, -5.831, -15.409], [-3.006, -0.265, -15.427], [-6.118, -9.211, -15.411], [-3.087, -9.226, -13.024], [-6.157, -0.472, -12.97], [-3.083, -5.685, -12.961], [-6.164, -4.14, -12.558], [-3.081, -1.995, -12.563], [-6.17, -10.901, -12.486], [-6.171, -7.557, -12.482], [-4.314, -7.689, -10.317], [-4.313, -10.774, -10.319], [-8.01, -10.772, -10.318], [-8.009, -7.689, -10.316], [-4.318, -4.603, -10.306], [-1.239, -1.546, -10.308], [-4.922, -1.544, -10.309], [-1.842, -4.604, -10.306], [-4.608, -9.232, -9.263], [-7.709, -9.23, -9.264], [-4.61, -6.15, -9.26], [-1.532, 0.001, -9.262], [-4.628, 0.003, -9.262], [-1.549, -6.15, -9.26], [-1.54, -3.074, -9.241], [-4.618, -3.073, -9.242], [-6.158, -9.233, -8.21], [-6.158, -12.306, -8.205], [-6.157, -6.158, -8.204], [-6.157, -3.101, -8.162], [-3.078, -3.049, -8.162], [-6.158, -0.003, -8.144], [-3.079, -9.232, -8.143], [-3.079, -6.146, -8.142], [-6.158, -7.697, -7.108], [-6.158, -10.768, -7.107], [-6.158, -4.634, -7.085], [-3.079, -1.516, -7.086], [-6.157, -1.551, -7.078], [-3.08, -4.599, -7.076], [-3.079, -10.774, -7.069], [-3.08, -7.69, -7.069], [-4.626, -7.695, -5.991], [-7.689, -7.695, -5.992], [-4.625, -10.773, -5.992], [-7.689, -10.772, -5.991], [-1.538, -4.618, -5.987], [-4.616, -1.535, -5.987], [-4.621, -4.618, -5.986], [-1.541, -1.536, -5.988], [-7.693, -9.233, -4.903], [-1.538, -6.158, -4.902], [-1.54, -3.077, -4.902], [-4.622, -9.234, -4.904], [-4.62, -6.158, -4.902], [-4.618, -3.076, -4.902], [-4.617, 0.004, -4.902], [-1.541, 0.003, -4.902], [-6.157, -12.314, -3.81], [-6.157, -9.236, -3.81], [-6.157, -6.157, -3.81], [-3.079, -12.314, -3.81], [-3.079, -9.236, -3.81], [-3.079, -6.157, -3.81], [-3.079, -3.079, -3.81], [-6.157, -3.079, -3.81], [-6.157, -10.775, -2.721], [-6.157, -7.696, -2.721], [-6.157, -4.618, -2.721], [-3.079, -10.775, -2.721], [-3.079, -7.696, -2.721], [-3.079, -4.618, -2.721], [-3.079, -1.539, -2.721], [-6.157, -1.539, -2.721], [-1.539, -1.539, -1.633], [-4.618, -10.775, -1.633], [-4.618, -7.696, -1.633], [-4.618, -1.539, -1.633], [-7.696, -10.775, -1.633], [-7.696, -7.696, -1.633], [-1.539, -4.618, -1.633], [-4.618, -4.618, -1.633], [-1.539, 0.0, -0.544], [-4.618, -9.236, -0.544], [-4.618, -6.157, -0.544], [-4.618, 0.0, -0.544], [-7.696, -9.236, -0.544], [-1.539, -6.157, -0.544], [-1.539, -3.079, -0.544], [-4.618, -3.079, -0.544], [-6.157, -3.079, 0.544], [-3.079, -12.314, 0.544], [-3.079, -9.236, 0.544], [-3.079, -3.079, 0.544], [-6.157, -12.314, 0.544], [-6.157, -9.236, 0.544], [-6.157, -6.157, 0.544], [-3.079, -6.157, 0.544], [-6.157, -1.539, 1.633], [-3.079, -10.775, 1.633], [-3.079, -7.696, 1.633], [-3.079, -1.539, 1.633], [-6.157, -10.775, 1.633], [-6.157, -7.696, 1.633], [-6.157, -4.618, 1.633], [-3.079, -4.618, 1.633], [-4.618, -4.618, 2.721], [-4.618, -1.539, 2.721], [-7.696, -10.775, 2.721], [-1.539, -4.618, 2.721], [-1.539, -1.539, 2.721], [-4.618, -10.775, 2.721], [-4.618, -7.696, 2.721], [-7.696, -7.696, 2.721], [-4.618, -3.079, 3.81], [-7.696, -12.314, 3.81], [-7.696, -9.236, 3.81], [-1.539, -3.079, 3.81], [-4.618, -12.314, 3.81], [-4.618, -9.236, 3.81], [-4.618, -6.157, 3.81], [-1.539, -6.157, 3.81], [-3.078, -6.15, 4.897], [-3.078, -3.09, 4.897], [-6.157, -12.31, 4.894], [-6.157, -6.15, 4.899], [-6.157, -3.089, 4.899], [-3.078, -12.312, 4.895], [-3.078, -9.246, 4.894], [-6.157, -9.244, 4.895], [-3.079, -1.544, 5.97], [-3.079, -7.698, 5.97], [-6.158, -7.698, 5.976], [-6.158, -1.542, 5.978], [-6.156, -10.777, 6.004], [-3.078, -10.779, 6.004], [-6.157, -4.62, 6.018], [-3.078, -4.621, 6.018], [-7.703, -7.702, 7.046], [-4.611, -1.543, 7.046], [-4.612, -7.7, 7.046], [-1.547, -1.544, 7.048], [-4.617, -10.779, 7.098], [-7.695, -10.779, 7.098], [-1.538, -4.621, 7.12], [-4.617, -4.62, 7.12], [-7.69, -12.318, 8.16], [-4.624, -12.32, 8.16], [-4.612, -9.238, 8.16], [-7.701, -9.24, 8.161], [-1.542, -6.172, 8.178], [-4.615, -3.071, 8.179], [-1.542, -3.073, 8.182], [-4.615, -6.17, 8.18], [-6.157, -0.322, 9.176], [-6.159, -6.535, 9.191], [-6.156, -2.711, 9.194], [-6.157, -8.929, 9.181], [-3.079, -8.96, 9.225], [-3.079, -0.286, 9.225], [-3.078, -6.476, 9.234], [-3.08, -2.78, 9.242], [-3.091, -4.647, 11.428], [-6.136, -10.206, 11.58], [-3.115, -11.42, 11.61], [-6.099, -3.018, 11.91], [-6.246, -6.312, 11.93], [-3.106, -8.109, 11.998], [-3.083, -1.214, 11.992], [-7.681, -10.742, 14.406], [-1.644, -3.77, 14.505], [-4.536, -5.391, 14.494], [-4.741, -8.985, 14.722], [-1.449, -0.151, 14.672], [-4.723, -1.931, 14.763], [-7.633, -7.252, 14.76], [-6.36, -12.005, 17.488], [-3.207, -10.252, 17.422], [-6.35, -8.44, 17.672], [-3.276, -3.224, 17.563], [-6.41, -1.462, 17.603], [-3.321, -6.716, 17.502], [-6.348, -4.919, 17.444], [-8.423, -11.98, 20.26], [-5.25, -10.294, 20.225], [-2.339, -8.526, 20.301], [-5.249, -3.154, 20.36], [-2.172, -1.55, 20.369], [-5.224, -6.602, 20.346], [-2.129, -5.057, 20.329]]}, "structure_relaxed_in_r2scan": {"lattice_angstrom": [[-6.157, 0.0, 0.0], [-3.079, -12.314, 0.0], [2.675, -0.805, 38.469]], "species": ["Tl", "Tl", "Tl", "Tl", "Tl", "Tl", "Tl", "Tl", "Tl", "Tl", "Tl", "Tl", "Tl", "Tl", "Si", "Si", "Si", "Si", "Si", "Si", "Si", "Si", "C", "C", "C", "C", "C", "C", "C", "C", "Si", "Si", "Si", "Si", "Si", "Si", "Si", "Si", "C", "C", "C", "C", "C", "C", "C", "C", "Si", "Si", "Si", "Si", "Si", "Si", "Si", "Si", "C", "C", "C", "C", "C", "C", "C", "C", "Si", "Si", "Si", "Si", "Si", "Si", "Si", "Si", "C", "C", "C", "C", "C", "C", "C", "C", "Si", "Si", "Si", "Si", "Si", "Si", "Si", "Si", "C", "C", "C", "C", "C", "C", "C", "C", "Si", "Si", "Si", "Si", "Si", "Si", "Si", "Si", "C", "C", "C", "C", "C", "C", "C", "C", "Si", "Si", "Si", "Si", "Si", "Si", "Si", "Si", "C", "C", "C", "C", "C", "C", "C", "C", "Si", "Si", "Si", "Si", "Si", "Si", "Si", "Si", "C", "C", "C", "C", "C", "C", "C", "C", "Si", "Si", "Si", "Si", "Si", "Si", "Si", "Si", "C", "C", "C", "C", "C", "C", "C", "C", "Si", "Si", "Si", "Si", "Si", "Si", "Si", "Si", "Tl", "Tl", "Tl", "Tl", "Tl", "Tl", "Tl", "Tl", "Tl", "Tl", "Tl", "Tl", "Tl", "Tl", "Tl", "Tl", "Tl", "Tl", "Tl", "Tl", "Tl", "Tl", "Tl", "Tl", "Tl", "Tl", "Tl", "Tl"], "cartesian_positions_angstrom": [[-3.025, -11.045, -15.912], [-2.95, -7.489, -15.963], [-6.021, -2.391, -15.499], [-2.91, -3.764, -15.494], [-5.984, -5.77, -15.333], [-2.94, -0.255, -15.263], [-6.136, -9.185, -15.316], [-3.056, -9.244, -12.992], [-6.149, -0.476, -12.894], [-3.045, -5.719, -12.94], [-6.16, -4.304, -12.457], [-3.068, -1.885, -12.477], [-6.161, -10.821, -12.433], [-6.158, -7.6, -12.456], [-4.34, -7.685, -10.348], [-4.334, -10.778, -10.344], [-7.988, -10.786, -10.344], [-7.992, -7.697, -10.35], [-4.337, -4.588, -10.321], [-1.261, -1.557, -10.325], [-4.892, -1.558, -10.32], [-1.825, -4.594, -10.325], [-4.607, -9.232, -9.282], [-7.715, -9.239, -9.282], [-4.609, -6.147, -9.278], [-1.529, -0.003, -9.274], [-4.63, -0.005, -9.27], [-1.553, -6.154, -9.284], [-1.54, -3.077, -9.237], [-4.618, -3.075, -9.233], [-6.16, -9.235, -8.221], [-6.158, -12.307, -8.21], [-6.16, -6.162, -8.215], [-6.159, -3.112, -8.156], [-3.078, -3.041, -8.155], [-6.159, -0.01, -8.148], [-3.082, -9.234, -8.155], [-3.08, -6.145, -8.155], [-6.16, -7.698, -7.112], [-6.158, -10.769, -7.109], [-6.159, -4.643, -7.08], [-3.079, -1.513, -7.078], [-6.159, -1.554, -7.074], [-3.079, -4.602, -7.076], [-3.08, -10.776, -7.071], [-3.08, -7.691, -7.074], [-4.628, -7.696, -5.997], [-7.689, -7.695, -5.997], [-4.628, -10.773, -5.996], [-7.689, -10.773, -5.996], [-1.539, -4.621, -5.988], [-4.617, -1.536, -5.987], [-4.62, -4.622, -5.989], [-1.542, -1.536, -5.986], [-7.693, -9.234, -4.904], [-1.539, -6.159, -4.9], [-1.54, -3.079, -4.9], [-4.622, -9.234, -4.904], [-4.619, -6.16, -4.901], [-4.618, -3.079, -4.901], [-4.617, 0.003, -4.9], [-1.541, 0.003, -4.9], [-6.157, -12.314, -3.81], [-6.157, -9.236, -3.81], [-6.157, -6.157, -3.81], [-3.079, -12.314, -3.81], [-3.079, -9.236, -3.81], [-3.079, -6.157, -3.81], [-3.079, -3.079, -3.81], [-6.157, -3.079, -3.81], [-6.157, -10.775, -2.721], [-6.157, -7.696, -2.721], [-6.157, -4.618, -2.721], [-3.079, -10.775, -2.721], [-3.079, -7.696, -2.721], [-3.079, -4.618, -2.721], [-3.079, -1.539, -2.721], [-6.157, -1.539, -2.721], [-1.539, -1.539, -1.633], [-4.618, -10.775, -1.633], [-4.618, -7.696, -1.633], [-4.618, -1.539, -1.633], [-7.696, -10.775, -1.633], [-7.696, -7.696, -1.633], [-1.539, -4.618, -1.633], [-4.618, -4.618, -1.633], [-1.539, 0.0, -0.544], [-4.618, -9.236, -0.544], [-4.618, -6.157, -0.544], [-4.618, 0.0, -0.544], [-7.696, -9.236, -0.544], [-1.539, -6.157, -0.544], [-1.539, -3.079, -0.544], [-4.618, -3.079, -0.544], [-6.157, -3.079, 0.544], [-3.079, -12.314, 0.544], [-3.079, -9.236, 0.544], [-3.079, -3.079, 0.544], [-6.157, -12.314, 0.544], [-6.157, -9.236, 0.544], [-6.157, -6.157, 0.544], [-3.079, -6.157, 0.544], [-6.157, -1.539, 1.633], [-3.079, -10.775, 1.633], [-3.079, -7.696, 1.633], [-3.079, -1.539, 1.633], [-6.157, -10.775, 1.633], [-6.157, -7.696, 1.633], [-6.157, -4.618, 1.633], [-3.079, -4.618, 1.633], [-4.618, -4.618, 2.721], [-4.618, -1.539, 2.721], [-7.696, -10.775, 2.721], [-1.539, -4.618, 2.721], [-1.539, -1.539, 2.721], [-4.618, -10.775, 2.721], [-4.618, -7.696, 2.721], [-7.696, -7.696, 2.721], [-4.618, -3.079, 3.81], [-7.696, -12.314, 3.81], [-7.696, -9.236, 3.81], [-1.539, -3.079, 3.81], [-4.618, -12.314, 3.81], [-4.618, -9.236, 3.81], [-4.618, -6.157, 3.81], [-1.539, -6.157, 3.81], [-3.079, -6.15, 4.902], [-3.078, -3.091, 4.902], [-6.157, -12.307, 4.901], [-6.156, -6.152, 4.903], [-6.157, -3.089, 4.903], [-3.078, -12.309, 4.901], [-3.078, -9.246, 4.903], [-6.156, -9.245, 4.902], [-3.079, -1.544, 5.972], [-3.077, -7.697, 5.976], [-6.154, -7.7, 5.978], [-6.156, -1.541, 5.975], [-6.154, -10.775, 6.014], [-3.077, -10.78, 6.015], [-6.155, -4.623, 6.018], [-3.078, -4.623, 6.02], [-7.696, -7.701, 7.057], [-4.614, -1.542, 7.056], [-4.612, -7.701, 7.062], [-1.543, -1.544, 7.053], [-4.616, -10.78, 7.121], [-7.693, -10.78, 7.117], [-1.536, -4.624, 7.124], [-4.618, -4.623, 7.127], [-7.689, -12.327, 8.174], [-4.625, -12.33, 8.174], [-4.604, -9.234, 8.185], [-7.695, -9.231, 8.17], [-1.535, -6.174, 8.185], [-4.617, -3.072, 8.18], [-1.537, -3.074, 8.174], [-4.615, -6.173, 8.188], [-6.154, -0.329, 9.196], [-6.155, -6.503, 9.228], [-6.158, -2.739, 9.208], [-6.154, -8.919, 9.201], [-3.063, -8.954, 9.256], [-3.08, -0.315, 9.25], [-3.073, -6.46, 9.247], [-3.073, -2.786, 9.234], [-3.164, -4.629, 11.374], [-6.245, -10.18, 11.589], [-3.247, -11.314, 11.507], [-6.086, -3.086, 11.902], [-6.429, -6.343, 11.964], [-3.199, -8.12, 12.098], [-3.417, -1.1, 12.074], [-7.718, -10.726, 14.371], [-1.723, -3.612, 14.372], [-4.494, -5.333, 14.304], [-4.844, -8.922, 14.723], [-1.39, -0.068, 14.41], [-4.775, -1.94, 14.872], [-7.684, -7.189, 14.776], [-6.382, -11.99, 17.258], [-3.253, -10.192, 17.274], [-6.371, -8.367, 17.685], [-3.34, -3.195, 17.602], [-6.588, -1.438, 17.552], [-3.386, -6.621, 17.447], [-6.419, -4.909, 17.166], [-8.279, -12.08, 19.993], [-5.084, -10.342, 20.083], [-2.308, -8.568, 20.164], [-5.141, -3.17, 20.255], [-1.983, -1.558, 20.455], [-5.054, -6.592, 20.278], [-1.969, -5.072, 20.211]]}}, {"contact_face": "(0001)", "contact_strains_percent": [5.4, -3.0], "area_angstrom2": 66.3, "formula": "C63Si70Tl36", "electron_barrier_eV": 0.51, "hole_barrier_eV": 1.71, "interface_energy_J_per_m2": 2.14, "rough_electron_barriers_at_the_semiconductors_upper_and_lower_faces_from_the_field_in_its_middle_eV": [0.57, 0.45], "k_mesh": [4, 4, 1], "largest_force_eV_per_angstrom": 0.042, "relaxation_settled": true, "thickest_mixed_layer_angstrom": 0.0, "contact_atoms": 36, "contact_atoms_over_3.6_angstrom_from_the_semiconductors": 24, "structure_from_the_learned_potential": {"lattice_angstrom": [[3.079, 6.157, 0.0], [-9.236, 3.079, 0.0], [1.016, -3.687, 38.629]], "species": ["Tl", "Tl", "Tl", "Tl", "Tl", "Tl", "Tl", "Tl", "Tl", "Tl", "Tl", "Tl", "Si", "Si", "Si", "Si", "Si", "Si", "Si", "C", "C", "C", "C", "C", "C", "C", "Si", "Si", "Si", "Si", "Si", "Si", "Si", "C", "C", "C", "C", "C", "C", "C", "Si", "Si", "Si", "Si", "Si", "Si", "Si", "C", "C", "C", "C", "C", "C", "C", "Si", "Si", "Si", "Si", "Si", "Si", "Si", "C", "C", "C", "C", "C", "C", "C", "Si", "Si", "Si", "Si", "Si", "Si", "Si", "C", "C", "C", "C", "C", "C", "C", "Si", "Si", "Si", "Si", "Si", "Si", "Si", "C", "C", "C", "C", "C", "C", "C", "Si", "Si", "Si", "Si", "Si", "Si", "Si", "C", "C", "C", "C", "C", "C", "C", "Si", "Si", "Si", "Si", "Si", "Si", "Si", "C", "C", "C", "C", "C", "C", "C", "Si", "Si", "Si", "Si", "Si", "Si", "Si", "C", "C", "C", "C", "C", "C", "C", "Si", "Si", "Si", "Si", "Si", "Si", "Si", "Tl", "Tl", "Tl", "Tl", "Tl", "Tl", "Tl", "Tl", "Tl", "Tl", "Tl", "Tl", "Tl", "Tl", "Tl", "Tl", "Tl", "Tl", "Tl", "Tl", "Tl", "Tl", "Tl", "Tl"], "cartesian_positions_angstrom": [[-1.172, 6.496, -15.895], [0.78, 3.152, -15.818], [-6.333, 3.233, -15.688], [2.395, 6.155, -15.589], [-2.77, 3.401, -15.564], [-4.84, 6.277, -15.271], [-0.248, 4.899, -13.099], [-7.672, 4.575, -13.032], [-1.674, 1.694, -13.009], [-2.52, 7.847, -12.843], [-6.172, 7.608, -12.604], [-3.492, 4.609, -12.598], [-4.415, 7.695, -10.382], [1.24, 4.614, -10.342], [-1.272, 4.622, -10.324], [-1.968, 1.549, -10.3], [-7.315, 4.623, -10.3], [-4.918, 4.621, -10.27], [-4.439, 1.553, -10.263], [-7.679, 3.068, -9.294], [1.517, 6.166, -9.29], [-1.557, 3.075, -9.275], [-7.699, 6.159, -9.277], [-4.603, 6.187, -9.268], [-1.539, 6.144, -9.235], [-4.62, 3.099, -9.21], [-0.004, 0.006, -8.226], [-0.004, 3.052, -8.191], [-6.156, 6.194, -8.178], [-3.074, 6.152, -8.169], [-3.078, 3.109, -8.15], [-6.158, 3.072, -8.142], [-0.001, 6.15, -8.141], [-6.16, 7.721, -7.1], [-0.002, 1.525, -7.103], [-6.161, 4.637, -7.091], [0.001, 4.597, -7.087], [-3.075, 1.549, -7.078], [-3.081, 7.689, -7.076], [-3.078, 4.632, -7.066], [-7.7, 4.621, -5.996], [1.541, 4.617, -5.994], [-4.623, 7.703, -5.991], [-1.535, 1.536, -5.991], [-4.623, 4.626, -5.984], [-1.538, 7.698, -5.983], [-1.535, 4.616, -5.983], [-1.537, 3.075, -4.902], [-1.537, 6.157, -4.901], [-7.696, 6.157, -4.906], [1.539, 6.155, -4.905], [-4.62, 3.083, -4.902], [-4.622, 6.165, -4.902], [-7.697, 3.083, -4.905], [0.0, 0.0, -3.81], [0.0, 3.079, -3.81], [-6.157, 3.079, -3.81], [-6.157, 6.157, -3.81], [0.0, 6.157, -3.81], [-3.079, 3.079, -3.81], [-3.079, 6.157, -3.81], [0.0, 1.539, -2.721], [0.0, 4.618, -2.721], [-6.157, 4.618, -2.721], [-6.157, 7.696, -2.721], [-3.079, 1.539, -2.721], [-3.079, 4.618, -2.721], [-3.079, 7.696, -2.721], [-4.618, 7.696, -1.633], [-7.696, 4.618, -1.633], [-4.618, 1.539, -1.633], [-4.618, 4.618, -1.633], [1.539, 4.618, -1.633], [-1.539, 1.539, -1.633], [-1.539, 4.618, -1.633], [-7.696, 3.079, -0.544], [-7.696, 6.157, -0.544], [-4.618, 3.079, -0.544], [-4.618, 6.157, -0.544], [1.539, 6.157, -0.544], [-1.539, 3.079, -0.544], [-1.539, 6.157, -0.544], [-3.079, 6.157, 0.544], [-6.157, 3.079, 0.544], [0.0, 6.157, 0.544], [-3.079, 3.079, 0.544], [-6.157, 6.157, 0.544], [0.0, 0.0, 0.544], [0.0, 3.079, 0.544], [-3.079, 7.696, 1.633], [-6.157, 4.618, 1.633], [-3.079, 1.539, 1.633], [-3.079, 4.618, 1.633], [-6.157, 7.696, 1.633], [0.0, 1.539, 1.633], [0.0, 4.618, 1.633], [-1.539, 4.618, 2.721], [-4.618, 1.539, 2.721], [1.539, 4.618, 2.721], [-1.539, 1.539, 2.721], [-4.618, 4.618, 2.721], [-4.618, 7.696, 2.721], [-7.696, 4.618, 2.721], [-1.539, 6.157, 3.81], [-4.618, 3.079, 3.81], [1.539, 6.157, 3.81], [-1.539, 3.079, 3.81], [-4.618, 6.157, 3.81], [-7.696, 3.079, 3.81], [1.539, 3.079, 3.81], [0.0, 3.077, 4.896], [-0.001, 6.154, 4.896], [-6.157, 6.15, 4.899], [0.001, -0.0, 4.896], [-3.078, 3.083, 4.899], [-3.079, 6.149, 4.898], [-6.156, 3.083, 4.898], [-3.079, 7.694, 5.973], [-6.17, 7.69, 5.983], [-3.065, 1.541, 5.983], [0.021, 1.541, 5.993], [-0.022, 4.612, 5.993], [-3.086, 4.615, 6.011], [-6.149, 4.617, 6.012], [-4.622, 7.694, 7.048], [-4.614, 1.534, 7.047], [-1.516, 1.536, 7.063], [1.516, 4.616, 7.063], [-1.552, 4.614, 7.101], [-7.684, 4.617, 7.101], [-4.617, 4.615, 7.121], [1.54, 6.154, 8.128], [-7.69, 3.07, 8.152], [-1.548, 6.16, 8.152], [-4.628, 6.168, 8.176], [-4.609, 3.061, 8.175], [1.525, 3.085, 8.186], [-1.527, 3.067, 8.186], [-6.163, 8.997, 9.206], [0.006, 6.38, 9.209], [-6.158, 2.758, 9.216], [-3.078, 6.464, 9.222], [-3.073, 2.727, 9.227], [-6.163, 6.49, 9.234], [-0.001, 3.077, 9.28], [-2.888, 4.638, 11.386], [-6.385, 4.582, 11.394], [-0.6, 1.425, 11.622], [0.568, 4.739, 11.62], [-4.961, 7.622, 11.894], [-4.352, 1.608, 11.886], [-4.602, 4.65, 14.259], [-1.202, 4.628, 14.347], [-8.031, 4.588, 14.37], [-6.825, 7.737, 14.664], [-2.43, 1.499, 14.631], [-3.058, 7.735, 14.789], [-7.431, 2.885, 17.418], [-5.75, 5.921, 17.29], [-0.104, 3.013, 17.184], [-3.789, 2.985, 17.294], [1.432, 6.114, 17.492], [-2.156, 5.973, 17.37], [-2.608, 8.012, 20.098], [-4.236, 4.956, 20.156], [-7.88, 4.844, 19.995], [-2.248, 1.949, 20.159], [-6.347, 7.875, 20.185], [-0.603, 4.965, 20.066]]}, "structure_relaxed_in_r2scan": {"lattice_angstrom": [[3.079, 6.157, 0.0], [-9.236, 3.079, 0.0], [0.945, -3.626, 38.51]], "species": ["Tl", "Tl", "Tl", "Tl", "Tl", "Tl", "Tl", "Tl", "Tl", "Tl", "Tl", "Tl", "Si", "Si", "Si", "Si", "Si", "Si", "Si", "C", "C", "C", "C", "C", "C", "C", "Si", "Si", "Si", "Si", "Si", "Si", "Si", "C", "C", "C", "C", "C", "C", "C", "Si", "Si", "Si", "Si", "Si", "Si", "Si", "C", "C", "C", "C", "C", "C", "C", "Si", "Si", "Si", "Si", "Si", "Si", "Si", "C", "C", "C", "C", "C", "C", "C", "Si", "Si", "Si", "Si", "Si", "Si", "Si", "C", "C", "C", "C", "C", "C", "C", "Si", "Si", "Si", "Si", "Si", "Si", "Si", "C", "C", "C", "C", "C", "C", "C", "Si", "Si", "Si", "Si", "Si", "Si", "Si", "C", "C", "C", "C", "C", "C", "C", "Si", "Si", "Si", "Si", "Si", "Si", "Si", "C", "C", "C", "C", "C", "C", "C", "Si", "Si", "Si", "Si", "Si", "Si", "Si", "C", "C", "C", "C", "C", "C", "C", "Si", "Si", "Si", "Si", "Si", "Si", "Si", "Tl", "Tl", "Tl", "Tl", "Tl", "Tl", "Tl", "Tl", "Tl", "Tl", "Tl", "Tl", "Tl", "Tl", "Tl", "Tl", "Tl", "Tl", "Tl", "Tl", "Tl", "Tl", "Tl", "Tl"], "cartesian_positions_angstrom": [[-1.213, 6.497, -15.707], [0.782, 3.159, -15.73], [-6.328, 3.247, -15.67], [2.462, 6.114, -15.593], [-2.835, 3.377, -15.562], [-4.804, 6.281, -15.243], [-0.299, 4.802, -13.095], [-7.793, 4.576, -13.027], [-1.815, 1.605, -13.075], [-2.684, 7.884, -12.799], [-6.203, 7.661, -12.636], [-3.448, 4.64, -12.576], [-4.494, 7.682, -10.359], [1.285, 4.605, -10.327], [-1.288, 4.616, -10.344], [-1.917, 1.558, -10.331], [-7.328, 4.62, -10.323], [-4.911, 4.617, -10.286], [-4.433, 1.55, -10.277], [-7.682, 3.065, -9.291], [1.519, 6.169, -9.286], [-1.546, 3.075, -9.268], [-7.69, 6.149, -9.258], [-4.603, 6.175, -9.251], [-1.535, 6.142, -9.238], [-4.616, 3.091, -9.208], [-0.005, 0.008, -8.216], [-0.002, 3.042, -8.184], [-6.154, 6.186, -8.164], [-3.069, 6.146, -8.166], [-3.075, 3.107, -8.155], [-6.154, 3.066, -8.148], [-0.002, 6.153, -8.146], [-6.159, 7.719, -7.091], [0.001, 1.523, -7.089], [-6.159, 4.626, -7.084], [0.004, 4.598, -7.087], [-3.073, 1.547, -7.076], [-3.078, 7.687, -7.072], [-3.074, 4.627, -7.061], [-7.697, 4.618, -5.992], [1.54, 4.617, -5.993], [-4.621, 7.7, -5.991], [-1.536, 1.535, -5.99], [-4.62, 4.621, -5.986], [-1.536, 7.698, -5.986], [-1.532, 4.616, -5.985], [-1.536, 3.076, -4.9], [-1.535, 6.157, -4.899], [-7.696, 6.157, -4.903], [1.538, 6.155, -4.9], [-4.619, 3.08, -4.899], [-4.622, 6.16, -4.901], [-7.695, 3.08, -4.901], [0.0, 0.0, -3.81], [0.0, 3.079, -3.81], [-6.157, 3.079, -3.81], [-6.157, 6.157, -3.81], [0.0, 6.157, -3.81], [-3.079, 3.079, -3.81], [-3.079, 6.157, -3.81], [0.0, 1.539, -2.721], [0.0, 4.618, -2.721], [-6.157, 4.618, -2.721], [-6.157, 7.696, -2.721], [-3.079, 1.539, -2.721], [-3.079, 4.618, -2.721], [-3.079, 7.696, -2.721], [-4.618, 7.696, -1.633], [-7.696, 4.618, -1.633], [-4.618, 1.539, -1.633], [-4.618, 4.618, -1.633], [1.539, 4.618, -1.633], [-1.539, 1.539, -1.633], [-1.539, 4.618, -1.633], [-7.696, 3.079, -0.544], [-7.696, 6.157, -0.544], [-4.618, 3.079, -0.544], [-4.618, 6.157, -0.544], [1.539, 6.157, -0.544], [-1.539, 3.079, -0.544], [-1.539, 6.157, -0.544], [-3.079, 6.157, 0.544], [-6.157, 3.079, 0.544], [0.0, 6.157, 0.544], [-3.079, 3.079, 0.544], [-6.157, 6.157, 0.544], [0.0, 0.0, 0.544], [0.0, 3.079, 0.544], [-3.079, 7.696, 1.633], [-6.157, 4.618, 1.633], [-3.079, 1.539, 1.633], [-3.079, 4.618, 1.633], [-6.157, 7.696, 1.633], [0.0, 1.539, 1.633], [0.0, 4.618, 1.633], [-1.539, 4.618, 2.721], [-4.618, 1.539, 2.721], [1.539, 4.618, 2.721], [-1.539, 1.539, 2.721], [-4.618, 4.618, 2.721], [-4.618, 7.696, 2.721], [-7.696, 4.618, 2.721], [-1.539, 6.157, 3.81], [-4.618, 3.079, 3.81], [1.539, 6.157, 3.81], [-1.539, 3.079, 3.81], [-4.618, 6.157, 3.81], [-7.696, 3.079, 3.81], [1.539, 3.079, 3.81], [-0.0, 3.078, 4.896], [-0.002, 6.156, 4.896], [-6.157, 6.15, 4.902], [0.002, 0.001, 4.896], [-3.079, 3.085, 4.901], [-3.08, 6.151, 4.9], [-6.156, 3.086, 4.901], [-3.079, 7.697, 5.972], [-6.172, 7.693, 5.977], [-3.064, 1.543, 5.978], [0.023, 1.542, 5.987], [-0.025, 4.614, 5.986], [-3.09, 4.618, 6.009], [-6.149, 4.618, 6.012], [-4.626, 7.698, 7.049], [-4.611, 1.539, 7.049], [-1.511, 1.537, 7.059], [1.511, 4.62, 7.057], [-1.558, 4.619, 7.101], [-7.683, 4.616, 7.105], [-4.619, 4.618, 7.131], [1.54, 6.156, 8.118], [-7.691, 3.067, 8.161], [-1.549, 6.168, 8.152], [-4.634, 6.181, 8.181], [-4.604, 3.055, 8.183], [1.526, 3.095, 8.185], [-1.528, 3.063, 8.185], [-6.171, 9.016, 9.214], [0.009, 6.354, 9.209], [-6.153, 2.773, 9.236], [-3.084, 6.463, 9.231], [-3.066, 2.766, 9.26], [-6.172, 6.472, 9.259], [-0.002, 3.102, 9.271], [-2.917, 4.712, 11.371], [-6.304, 4.559, 11.375], [-0.479, 1.423, 11.592], [0.528, 4.742, 11.623], [-4.915, 7.596, 12.057], [-4.19, 1.725, 12.014], [-4.591, 4.634, 14.27], [-1.264, 4.695, 14.331], [-7.927, 4.526, 14.352], [-6.868, 7.768, 14.771], [-2.265, 1.527, 14.701], [-2.988, 7.741, 14.926], [-7.593, 2.824, 17.451], [-5.838, 5.829, 17.217], [-0.136, 2.965, 17.016], [-3.89, 2.898, 17.234], [1.32, 6.052, 17.535], [-2.224, 5.883, 17.404], [-2.546, 8.059, 20.122], [-4.19, 4.971, 20.041], [-7.905, 4.936, 19.918], [-2.218, 1.997, 20.112], [-6.268, 7.875, 20.226], [-0.542, 4.967, 20.073]]}}], "notes_on_the_results": {"notes": ["the search could add or remove atoms at the chemical potentials given, as if from a reservoir, and the interface energy includes what that gained; had the two crystals been their only source, with pure elements left over, the same cells would give 2.42 J/m², or less if those elements reacted in turn"]}, "run_times": ["structure search with the learned potential PET-MAD, 3 runs (157 to 194 atoms): 626 to 1,155 s each on 16 vCPUs (AMD EPYC, Intel Xeon).", "r²SCAN relaxation in our DFT code, 3 runs (157 to 194 atoms): 109 to 237 s each on 16 vCPUs (AMD EPYC).", "r²SCAN single point in our DFT code (157 atoms): 511 s on 16 vCPUs (AMD EPYC).", "r²SCAN single point in our DFT code, 2 runs (169 to 194 atoms): 108 to 153 s each on 16 vCPUs (AMD EPYC, Intel Xeon)."]}